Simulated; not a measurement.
{"formula": "MgRh6As4", "space_group": "P-6m2", "property": "optical response and colour of a metal", "method": {"name": "r²SCAN", "program": "dft", "known_error": "In our tests on 21 metals, its reflectance near 633 nm missed the measured one by 4 percentage points in the median, but by 19 to 28 in copper, TiN and AuAl₂, and in an earlier test by 38 in VN."}, "notes": ["The spectrum is that of independent particles, without local fields or spin–orbit coupling. The free electrons' damping isn't calculated, but taken as 0.1 eV. The transitions between bands are smeared by 0.1 eV, and their lifetimes, which would smooth peaks and dips, are left out.", "A reflectance is a flat surface's at normal incidence, and the colour is that of its mirror reflection in daylight. They and ε are means over polarisations. The film is free-standing and has that mean ε, and the sunlight is AM1.5G. The sphere is far smaller than the wavelength, and a value for a range is a mean over photon energy.", "The lowest plasmon is taken as the first energy at which ε₁ rises through zero with an ε₂ under 2, or under 5 if that zero is sharp. The strongest peak of energy loss can lie far higher. Over 8 eV ε₁ often grazes zero, so the plasmon can be many eV wide, and another zero could have counted. Its energy hasn't been tested against measurement."], "values": {"unscreened_plasma_energy_of_free_electrons_eV": 2.84, "least_unscreened_plasma_energy_over_polarisations_eV": 2.79, "polarisation_of_plasmon_and_onset": "none, as they are those of the mean ε", "lowest_plasmon_eV": 21.16, "interband_onset_eV": null, "reflectance_percent": {"450 nm": 50, "550 nm": 47, "633 nm": 47, "650 nm": 48}, "permittivity_at_633_nm": {"ε1": 5.3, "ε2": 17}, "interband_ε2": {"0.5 eV": 45, "0.75 eV": 33, "1 eV": 30, "1.25 eV": 24, "1.5 eV": 20, "2 eV": 17, "3 eV": 15, "5 eV": 9.5}, "colour_CIELAB": {"L*": 74, "a*": 1, "b*": -2, "C*": 3}, "sunlight_absorbed_by_an_opaque_piece_percent": 48, "daylight_through_a_10_nm_film_percent": 25, "width_of_hyperbolic_range_eV": 0.0, "absorption_of_a_small_sphere_in_water_um2_per_um3": {"400 to 700 nm": 13, "700 to 1350 nm": 5.5}, "mean_interband_ε2_from_800_to_2500_nm": 30}, "structure": {"cell": {"a": 7.288, "c": 3.626}, "sites": [["Mg", "1a", 0, 0, 0], ["Rh", "3j", 0.5346, 0.4654, 0], ["Rh", "3k", 0.1937, 0.8063, 0.5], ["As", "1c", "1/3", "2/3", 0], ["As", "3k", 0.8134, 0.1866, 0.5]], "relaxed_in": "r²SCAN", "starting_structure": "a measured one from the Crystallography Open Database"}, "ground_state": {"method": "r²SCAN", "program": "dft", "energy_above_hull_meV_per_atom": 24, "magnetic_order": "none"}, "notes_on_the_results": {"notes": ["The DFT code found the electrons' ground state again for the spectrum, with its own PAW datasets, at the structure that an earlier build had relaxed. The spectrum's ε₁ includes, at each photon energy, the part from the empty bands above those that are summed, and from the atoms' cores where their datasets allow that.", "The free electrons' plasma energy is 2.84 eV (2.8 across c and 2.9 along c). The mean ε₁ first rises through zero at 0.80 eV, but with an ε₂ of 32 that is too damped to count as a plasmon. The lowest zero that is sharp, or has little loss, is the plasmon at 21.16 eV.", "The mean ε₂ of the transitions between bands is already over 1 at 0.3 eV, the lowest energy that is looked at, so no onset is given. A clear window, in which it stays under 1 just above the plasmon, is looked for only where the plasmon lies under 5 eV.", "At 633 nm, depending on the polarisation, it reflects 48% across c and 45% along c, a contrast of 3 points.", "The absorption of a small sphere of it in water has no strong, clear peak between 0.5 and 5 eV, but rises to 53 μm² per μm³ by 5 eV. The sphere's plasmon needs ε₁ near −3.5 and a small ε₂.", "From 3.33 eV to 3.80 eV, ε₁ is negative for one polarisation and positive for another, and that is the widest of several such stretches. But to count as hyperbolic it has to be larger in size than ε₂ in both, and no such range is 0.05 eV wide. Within that stretch it comes nearest at 3.52 eV, where ε is −1.8 + 13i across c and 8.1 + 13i along c."]}, "run_times": {"this_property": ["r²SCAN single point with independent-particle optics (11 atoms, 432 k-points, 83 empty bands, k·p interpolation between the k-points): 96 s on 16 vCPUs (Intel Xeon)."]}}